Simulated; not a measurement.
{"fragment": "cyclo[CH2CH2CH2CH2CH2CH2]", "formula": "C6H12", "face": "Rh(100)", "about": "Part of a network of reactions for the thermal atomic layer deposition of Rh on itself. The slab was cut from the crystal at rev-vdW-DF2's lattice (a = 3.811 Å), and is 7.6 Å thick, with its lowest 60% of atoms held. In rev-vdW-DF2 its surface energy is 14% above that of the lowest face that was tried, (111). In rev-vdW-DF2's tests of this slab with Cl, CO and an adatom, a finer k-mesh than the energies' moved an energy of adsorption by up to 0.01 eV (0.6%), a wider cell (where the site was the same) by 0.007 eV (0.4%), and more held layers by 0.02 eV (1.1%), where the percentages are of those energies' mean size.", "method": "Plane-wave PAW DFT. rev-vdW-DF2 made the structures and vibrations, from starts that learned potentials proposed, and r²SCAN+rVV10, optB88-vdW and RPBE are single points on those structures. optB88-vdW is close kin to rev-vdW-DF2, so their agreement shows little, and RPBE has no dispersion, so it binds large fragments too weakly. A star marks what is adsorbed. Each fragment is alone in its cell on a clean face, where a film that grows is crowded and rough. Energies are electronic, with no zero-point energy unless they say so. The slab is Rh80, with its lowest 48 atoms held, in a cell of 1.16 nm² by 25 Å, with a dipole correction. Its k-mesh is 2×2 shifted for structures and 3×3 for energies, which are extrapolated from a Gaussian smearing of 0.2 eV. Each energy had a search for lower electronic states. rev-vdW-DF2's also tested for a magnet, and the other methods have spin only where it found one. Free molecules and solids were relaxed in rev-vdW-DF2 too, in cells and meshes of their own, and each method has one cutoff for them and the slab. Atoms count as bonded within 1.22 times the sum of their covalent radii plus 0.1 Å, and hollows of different stacking aren't told apart. Wavenumbers are with the slab held still, so by the reduced mass the stretch of a bond to one of its atoms is too low, by up to about half where that atom is much the lighter.", "search": "The learned potential PET-MAD relaxed 112 starts, which were made by docking it at random sites. It then tried 96 changes to the lowest. Another learned potential relaxed 144 more starts. DFT relaxed 5 of the proposed structures.", "known_errors": ["Against 9 binding energies of H, O and small molecules on Ru, Rh and Ir, derived from measurements, the mean absolute error was 0.33 eV (29% of the mean size) in rev-vdW-DF2, 0.49 (43%) in r²SCAN+rVV10, 0.33 (29%) in optB88-vdW and 0.29 (25%) in RPBE. In rev-vdW-DF2, all of them were too strong. RPBE's error is mostly that of NH₃ and two alkanes, which it binds too weakly or not at all. In rev-vdW-DF2, 7 differences between them of over 0.2 eV (0.61 on average) were 25% off, and 100% had the right sign. So rev-vdW-DF2 missed our pass mark (0.2 eV and 25%, with differences under 50% off and 85% right in sign). Trends between faces are barely tested. No measured case had a halogen, a precursor or a large ligand, or was on Mo or a compound.", "A random 75 early fragments were searched again, about three times as hard and from another seed. In rev-vdW-DF2 that found a state over 0.1 eV lower (3% of a mean formation energy) in 6 of them, by at most 0.8 eV. The larger ones among them had had about 50 to 65 starts on PET-MAD, where later ones have 112."], "adsorption_energy_eV": {"reaction": "cyclo[CH2CH2CH2CH2CH2CH2](g) → cyclo[CH2CH2CH2CH2CH2CH2]*", "rev-vdW-DF2": -0.73, "r²SCAN+rVV10": -0.93, "optB88-vdW": -0.84, "RPBE": 0.32, "range": "1.25 eV, 177% of their mean size (0.20 eV without RPBE)", "signs": "differ, but only by RPBE's"}, "formation_energy_eV": {"reaction": "6 CH4(g) → cyclo[CH2CH2CH2CH2CH2CH2]* + 6 H2(g)", "rev-vdW-DF2": 3.08, "r²SCAN+rVV10": 3.42, "optB88-vdW": 2.99, "RPBE": 5.04, "range": "2.05 eV, 56% of their mean size (0.43 eV without RPBE)", "signs": "agree"}, "desorption": {"about": "Whole, by detailed balance with an ideal gas, assuming that every collision sticks with no barrier, on 15 sites a nm². It may react sooner. The adsorbate's atoms vibrate harmonically on a rigid slab, with imaginary modes and those under 50 cm⁻¹ raised to that, which understates the entropy of what is loosely bound.", "°C": [200, 300, 400], "rev-vdW-DF2_zero_point_change_on_adsorbing_eV": -0.09, "free_energy_of_adsorption_at_10_Pa_eV": {"rev-vdW-DF2": [0.32, 0.55, 0.77], "r²SCAN+rVV10": [0.13, 0.35, 0.58], "optB88-vdW": [0.22, 0.45, 0.67]}, "log10_rate_constant_per_s": {"rev-vdW-DF2": [7.4, 8.7, 9.6], "r²SCAN+rVV10": [5.3, 7.0, 8.2], "optB88-vdW": [6.3, 7.8, 8.9], "range": [2.1, 1.7, 1.4]}, "unbound_at_this_structure_or_too_weakly_bound_for_a_rate_in": ["RPBE"]}, "in_rev-vdW-DF2": {"bonded": "no bond to the slab", "bonds_to_the_slab_Å": "none, and the nearest contact is 2.13 Å", "own_bonds_Å": {"C1–C4": 1.53, "C4–C7": 1.53, "C7–C10": 1.53, "C10–C13": 1.53, "C1–C16": 1.53, "C13–C16": 1.53}, "bader_charge_e": 0.05, "bader_charges_e": {"C1": 0.04, "C4": 0.03, "C7": 0.04, "C10": 0.03, "C13": 0.04, "C16": 0.03}, "work_function_eV": {"clean": 5.37, "with_it": 4.67}, "largest_move_of_a_slab_atom_Å": 0.02, "wavenumbers_cm-1": "33 42 48 80 86 97 236 240 375 425 428 508 749 757 791 850 853 861 869 999 1003 1018 1018 1082 1095 1118 1177 1178 1237 1242 1264 1294 1297 1304 1337 1337 1351 1355 1369 1413 1416 1431 2545 2549 2576 2900 2905 2909 2938 2954 2955 2967 2971 2973", "structure_Å": "C1 0.00 0.00 3.59; H2 0.11 -0.10 4.69; H3 0.72 -0.70 3.13; C4 0.34 1.44 3.20; H5 0.37 1.49 2.06; H6 1.35 1.71 3.53; C7 -0.70 2.45 3.67; H8 -0.46 3.45 3.30; H9 -0.67 2.50 4.78; C10 -2.11 2.04 3.25; H11 -2.86 2.77 3.59; H12 -2.16 2.09 2.12; C13 -2.47 0.62 3.68; H14 -2.52 0.59 4.78; H15 -3.47 0.35 3.31; C16 -1.43 -0.39 3.20; H17 -1.48 -0.42 2.07; H18 -1.67 -1.41 3.54"}, "run_times": ["a search for a fragment's poses with the learned potential PET-MAD (98 atoms): 869 s on 16 vCPUs (AMD EPYC).", "relaxations with a learned potential, and not DFT (98 atoms): 14 s on one shared H100.", "rev-vdW-DF2 relaxation of a slab, 6 runs (80 to 98 atoms): 67 to 870 s each on 16 vCPUs (AMD EPYC, Intel Xeon).", "rev-vdW-DF2 single point on a slab, with a search for lower electronic states, 3 runs (80 to 98 atoms): 36 to 716 s each on 16 vCPUs (AMD EPYC, Intel Xeon).", "r²SCAN+rVV10 single point on a slab, with a search for lower electronic states, 2 runs (80 to 98 atoms): 157 to 473 s each on 16 vCPUs (AMD EPYC).", "optB88-vdW single point on a slab, with a search for lower electronic states, 2 runs (80 to 98 atoms): 65 to 129 s each on 16 vCPUs (AMD EPYC, Intel Xeon).", "RPBE single point on a slab, with a search for lower electronic states, 2 runs (80 to 98 atoms): 51 to 153 s each on 16 vCPUs (AMD EPYC, Intel Xeon).", "rev-vdW-DF2 force constants of an adsorbate by finite differences in the DFT code, 3 runs (98 atoms): 1,133 to 1,394 s each on 16 vCPUs (Intel Xeon)."]}